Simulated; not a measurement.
{"formula": "C11H16Cl2CuN4", "space_group": "P-1", "property": "magnetic ground state among collinear orders", "method": {"name": "r²SCAN+rVV10", "program": "dft", "known_error": "On insulators without a U in our tests, it told rightly whether a magnet has a net moment or is an antiferromagnet in 124 of 135, missed measured ordered moments by 0.4 μB on average, and gave an order to 9 of 22 that really have none. Its competing phases and elements may have used one too. Put on one zero, their energies agreed within 0.13 meV per atom in nine of ten, but about one magnetic run in fifty ended in another state."}, "notes": ["The moments are spins alone, and a site's is that within a sphere whose radius is about 0.4 of its atom's shortest bond.", "A label such as N1 counts that element's sites, in the structure's order.", "r²SCAN binds monovalent Cu in halides too weakly against divalent Cu and the metal, by 0.3 to 0.5 eV for each Cu atom in our tests against measurement. So it makes the real CuCl, CuBr and CuI unstable, and halides with less Cu too stable.", "Without a U, the gap in r²SCAN+rVV10 of a compound with moments on an open d shell can be several times too narrow."], "caution": "Some of these results are doubtful; see the notes after them.", "structure": {"cell": {"a": 8.645, "b": 8.741, "c": 9.554, "alpha": 80.71, "beta": 63.15, "gamma": 86.55}, "sites": [["N", "2i", 0.0609, 0.1352, 0.1824], ["N", "2i", 0.2248, 0.1422, 0.1615], ["N", "2i", 0.2397, 0.7163, 0.6392], ["N", "2i", 0.4008, 0.7137, 0.628], ["H", "2i", -0.004, 0.4108, 0.7017], ["H", "2i", 0.0381, 0.3924, 0.3576], ["H", "2i", 0.0681, 0.823, 0.0979], ["H", "2i", 0.0946, 0.4615, 0.156], ["H", "2i", 0.1605, 0.6908, 0.9606], ["H", "2i", 0.1895, 0.8925, 0.8934], ["H", "2i", 0.2159, 0.2528, 0.7139], ["H", "2i", 0.2559, 0.0971, 0.2512], ["H", "2i", 0.2861, 0.3742, 0.4212], ["H", "2i", 0.3385, 0.5745, 0.3571], ["H", "2i", 0.3856, 0.4474, 0.2173], ["H", "2i", 0.4271, 0.2562, 0.6925], ["H", "2i", 0.4017, 0.8095, 0.1614], ["H", "2i", 0.4388, 0.6723, 0.033], ["H", "2i", 0.4392, 0.8716, 0.9628], ["H", "2i", 0.4725, 0.8138, 0.5924], ["Cu", "2i", 0.1313, 0.9169, 0.6031], ["C", "2i", 0.0006, 0.5294, 0.7218], ["C", "2i", 0.0634, 0.1919, 0.0425], ["C", "2i", 0.0971, 0.8031, 0.9786], ["C", "2i", 0.1773, 0.5706, 0.6943], ["C", "2i", 0.2342, 0.236, 0.9302], ["C", "2i", 0.2971, 0.3004, 0.758], ["C", "2i", 0.3035, 0.4738, 0.716], ["C", "2i", 0.3343, 0.2006, 0.0114], ["C", "2i", 0.3823, 0.4581, 0.3312], ["C", "2i", 0.4448, 0.5711, 0.6731], ["C", "2i", 0.4764, 0.7874, 0.0394], ["Cl", "2i", 0.01, 0.1571, 0.5775], ["Cl", "2i", 0.3873, 0.9965, 0.3867]], "relaxed_in": "r²SCAN+rVV10", "starting_structure": "a measured one from the Crystallography Open Database"}, "values": {"magnetic_order": "antiferromagnetic", "kind_of_order_is_decided_in_this_method": false, "net_moment_μB_per_formula_unit": 0.0, "site_moments_μB": {"N1": [0.06, -0.06], "N3": [0.06, -0.06], "Cu": [0.62, -0.62], "Cl1": [0.09, -0.09], "Cl2": [0.07, -0.07]}, "list_of_orders": [{"order": "spins opposed in none of the Cu–Cu pairs at 3.72 Å, all at 5.96 Å, all at 7.24 Å and none at 8.53 Å", "energy_meV_per_magnetic_atom": -0.3}, {"order": "spins opposed in none of the Cu–Cu pairs at 3.72 Å, all at 5.96 Å, none at 7.24 Å and all at 8.53 Å", "energy_meV_per_magnetic_atom": -0.3}, {"order": "spins opposed in none of the Cu–Cu pairs at 3.72 Å, all at 5.96 Å, all at 7.24 Å and all at 8.53 Å", "energy_meV_per_magnetic_atom": -0.2}, {"order": "the ground state's order (spins opposed in all of the Cu–Cu pairs at 3.72 Å, all at 5.96 Å, all at 7.24 Å and all at 8.53 Å)", "energy_meV_per_magnetic_atom": -0.2}, {"order": "parallel spins", "energy_meV_per_magnetic_atom": 0}]}, "ground_state": {"method": "r²SCAN+rVV10", "program": "dft", "energy_above_hull_meV_per_atom": 184}, "notes_on_the_results": {"notes": ["By their coarse meshes of k-points, the list's energies can be several meV off.", "The lowest orders that were compared lie within 1 meV per magnetic atom of each other, so in this method the crystal would order only below about 10 K, if at all, unless other pairs of spins couple more strongly.", "The magnetic order is undecided, since the lowest states are too close to rank with confidence. One of them has a net moment of 1.0 μB per formula unit, and the values are for another. Spins are opposed in all of the Cu–Cu pairs at 3.72 Å. The spins form alternating (101) layers, 3.6 to 4.1 Å apart.", "This is the lowest state found from 17 collinear starts. The list's distances and energies, per Cu, are from rougher runs with fewer k-points, on the structure relaxed from parallel spins. With the full k-points, and relaxed only where that promised a gain, this state lies 0.2 meV per Cu below parallel spins. Relaxing this order promised next to no gain, so its structure is the one to which the parallel start relaxed. The order that is lowest in the list has no final run to set against this one, so the pattern of the opposed spins is in doubt. The gap depends on the order: in r²SCAN+rVV10 and on the same k-points, another state, with a net moment of 1.0 μB per formula unit, has a gap that is 0.10 eV narrower. The list leaves out further states, from −0.2 up."]}}